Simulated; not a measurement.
{"formula": "TaRh2", "space_group": "Pnma", "property": "surface energy and work function", "of": {"face": "(0 1 3)", "termination": "TaRh2, with TaRh2 at 0.34 Å beneath it as cut"}, "method": {"name": "r²SCAN on a slab", "program": "dft", "known_error": "In our r²SCAN tests, work functions were 0.2 eV too low on average and up to 0.7 (37 faces of 16 crystals), and five elements' mean surface energies within 21% of measurement; compounds' are untested."}, "notes": ["The surface stress is rough: in our test on one face of a metal, it went from 0.8 to 1.9 N/m with the mesh and the thickness.", "The cut breaks 24.9 Ta–Rh (2.60 to 2.90 Å), 22.4 Rh–Rh (2.85 to 3.13 Å) and 2.5 Ta–Ta (3.31 Å) bonds per nm², for the two new faces together.", "The slab is bare and stoichiometric. A learned potential (PET-OMat) chose its cut and starting positions, from which r²SCAN relaxed it. A reconstruction may have been missed, and no other thickness was tried.", "The values leave out spin–orbit coupling."], "caution": "The crystal's structure or ground state is in some doubt; see the notes after the results.", "values": {"surface_energy_J_per_m2": 2.4, "work_function_eV": 4.86, "tensile_surface_stress_averaged_over_directions_N_per_m": 2.8, "outer_atoms_move_out_from_slab_middle_A": {"Rh": {"least": -0.17, "greatest": -0.06}, "Ta": -0.16}}, "structure": {"cell": {"a": 5.376, "b": 4.199, "c": 8.035}, "sites": [["Ta", "4c", 0.1759, 0.25, 0.1078], ["Rh", "4c", 0.0593, 0.25, 0.7825], ["Rh", "4c", 0.1594, 0.25, 0.4346]], "relaxed_in": "r²SCAN", "starting_structure": "a calculated one from the Materials Project", "slab": {"atoms": 60, "thickness_A": 11.3, "surface_cell": {"a": 5.38, "b": 14.94, "gamma": 90.0}}}, "ground_state": {"method": "r²SCAN", "program": "dft", "energy_above_hull_meV_per_atom": 12, "magnetic_order": "none"}, "notes_on_the_results": {"notes": ["The remaining notes are on the crystal's structure and ground state.", "The crystal lies 12 meV per atom above another structure of this formula, one from our own calculations in space group I4_1/amd."]}, "run_times": {"this_property": ["The learned potential PET-OMat, first guess at the structure, which DFT may not use (12 atoms): 10 s on 4 vCPUs (Intel Xeon).", "The learned potential PET-OMat, screening and relaxations of candidate slabs, 3 runs (at most 112 atoms): from 30 s (1 face) to 2.2 min (15 faces) on 16 vCPUs (Intel Xeon), summing to 3.3 min.", "r²SCAN relaxation in a fixed cell, 3 runs (cell with vacuum): from 81 s (24 atoms, 45 k-points, 5 steps) to 8.8 min (60 atoms, 21 k-points, 4 steps) on 16 vCPUs, summing to 14 min.", "r²SCAN single point, 6 runs: from 11 s (12 atoms, 1,287 k-points) to 2.9 min (60 atoms, 44 k-points, cell with vacuum) on 16 vCPUs, summing to 4.6 min.", "Together these used 5.8 vCPU-hours.", "These runs were for 3 cuts of its faces together."]}}